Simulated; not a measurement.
{"formula": "FeGeIrO6", "space_group": "P-31c", "property": "electric field gradients and quadrupole couplings", "method": {"name": "r²SCAN+U (U = 2.5 eV on Fe)", "program": "dft", "known_error": "These runs use the DFT code's usual PAW data, as the ground state did."}, "notes": ["The gradients are for atoms at rest. Vzz is the tensor's principal value of largest size. A coupling is the size of eQVzz/h, for the isotope's tabulated quadrupole moment Q (Stone, IAEA, INDC(NDS)-0833, 2021).", "Spin–orbit coupling is left out, which can move the gradients at and beside Ir. In our tests it moved some heavy elements' by next to nothing, and Bi's in Bi₂Se₃ by over half.", "The gradients are those of the magnetic state, whose order, uneven filling of the orbitals or slight distortion can give a site a gradient or an asymmetry that the structure's symmetry forbids. Where it makes a site's atoms differ, the largest is given. An NQR line leaves out the hyperfine field of that order, which would split it.", "The gradient at Ir depends on how its open d shell is filled, which spin–orbit coupling, left out here, can change. In our tests on four salts of Fe with nearly degenerate d orbitals, the splittings were mostly 1.6 to 3 times too large.", "The remaining notes are on the crystal's structure and ground state.", "The magnetic orders were compared without spin–orbit coupling, which is strong on Ir, and can change which is lowest.", "r²SCAN+U can choose the wrong magnetic order, or give one to a crystal that really has none."], "caution": "Some of these results are doubtful; see the notes after them.", "structure": {"cell": {"a": 4.969, "c": 8.597}, "sites": [["Fe", "2b", 0, 0, 0], ["Ge", "2c", "1/3", "2/3", 0.25], ["Ir", "2d", "2/3", "1/3", 0.25], ["O", "12i", 0.0095, 0.3496, 0.131]], "relaxed_in": "r²SCAN+U (U = 2.5 eV on Fe)", "starting_structure": "a calculated one from the Alexandria database"}, "values": {"sites": {"Fe": {"Vzz_1e21_V_per_m2": -0.6, "asymmetry": 0.0}, "Ge": {"Vzz_1e21_V_per_m2": 1.77, "asymmetry": 0.0, "isotope": "73Ge", "quadrupole_coupling_size_MHz": 8.37, "highest_NQR_line_MHz": 1.4}, "Ir": {"Vzz_1e21_V_per_m2": 7.14, "asymmetry": 0.0, "Vzz_axis": "along c", "isotope": "191Ir", "quadrupole_coupling_size_MHz": 141, "highest_NQR_line_MHz": 70.4}, "O": {"Vzz_1e21_V_per_m2": -8.5, "asymmetry": 0.27, "isotope": "17O", "quadrupole_coupling_size_MHz": 5.26, "highest_NQR_line_MHz": 1.56}}}, "ground_state": {"method": "r²SCAN+U", "program": "dft", "energy_above_hull_meV_per_atom": 86, "magnetic_order": "ferrimagnetic"}, "notes_on_the_results": {"notes": ["By Löwdin's projections in the DFT code, Ir's d orbitals hold 6.79 electrons, and dxy + dx²−y² − (dxz + dyz)/2 − dz² is −0.07, with z along the axis of Vzz. These counts move charge from anions to cations, so they compare only between sites with like neighbours, and to about 0.03 electron. A positive imbalance makes Vzz more positive, but uneven p orbitals, which aren't counted, often outweigh it.", "The gradient at Ir is less sure than the known error says.", "At Fe, Ge and O, a coarser mesh of k-points may change the gradient by up to a quarter, or by 0.04 × 10²¹ V/m² where it is small.", "The remaining notes are on the crystal's structure and ground state.", "The Ir ions lie on a symmetry axis and, by a rough count from the net moment, may have their d level partly filled, and no run started from a Jahn–Teller distortion that alternates from ion to ion. So r²SCAN+U could have missed a gap that needs such a distortion, or an order of the orbitals or charges.", "The electrons with a U may settle in several states, and this is the lowest that a search found in this cell.", "The crystal comes out as a metal with its U, which suits insulators: a U favours moments, and an order of charges or orbitals that would open a gap can be missed.", "We don't give the band gap with spin–orbit coupling, which is in doubt."]}, "run_times": {"this_property": ["r²SCAN+U single point with electric field gradients (18 atoms, 1,296 k-points, spin-polarised): 1.8 min on 16 vCPUs (Intel Xeon).", "r²SCAN+U single point with electric field gradients on a coarser k-mesh as a check (18 atoms, 600 k-points, spin-polarised): 64 s on 4 vCPUs (Intel Xeon).", "r²SCAN+U single point (18 atoms, 600 k-points, spin-polarised): 34 s on 16 vCPUs (AMD EPYC).", "Together these used 42 vCPU-minutes."]}}